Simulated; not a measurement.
{"formula": "MgNiFeO(PO4)2", "space_group": "Pnma", "property": "effective masses", "method": {"name": "r²SCAN+U without spin–orbit coupling or phonons, as the bare bands' conductivity masses, averaged over each edge's carriers at 300 K", "program": "The DFT code and BoltzTraP2 26.3.1"}, "notes": ["A carrier's mass is the harmonic mean over directions.", "The distance to the next band is the least at one k-point, among the states within 0.1 eV of the edge.", "The moments are held in their order, which a real crystal may have lost at 300 K. Another order, even of nearly the same energy, can halve or double a heavy mass.", "Values are capped at 50 mₑ. A heavier mass is only rough, and the interpolation's noise can make it far too light.", "These masses can depend strongly on the U, and with the same U two codes differed by a quarter in one of our tests. Real carriers in such a crystal may hop as small polarons, which are left out.", "The remaining notes are on the crystal's structure and ground state.", "In our tests on oxides, the gap in r²SCAN with a U missed measured ones by 0.5 eV on average, and was about as often too wide as too narrow.", "r²SCAN+U can choose the wrong magnetic order, or give one to a crystal that really has none."], "caution": "Some of these results are doubtful; see the notes after them.", "structure": {"cell": {"a": 13.94, "b": 6.208, "c": 7.129}, "sites": [["Mg", "4c", 0.2193, 0.25, 0.0857], ["Ni", "4a", 0, 0, 0], ["Fe", "4c", 0.1199, 0.25, 0.6438], ["P", "4c", 0.3082, 0.25, 0.6193], ["P", "4c", 0.426, 0.25, 0.1374], ["O", "4c", 0.0008, 0.25, 0.514], ["O", "4c", 0.0537, 0.25, 0.8741], ["O", "4c", 0.2337, 0.25, 0.458], ["O", "4c", 0.2463, 0.25, 0.8006], ["O", "4c", 0.4748, 0.25, 0.3304], ["O", "8d", 0.1337, 0.5381, 0.114], ["O", "8d", 0.1443, 0.5609, 0.6242]], "relaxed_in": "r²SCAN+U (U = 2.4 eV on Ni and 2.5 eV on Fe)", "starting_structure": "a calculated one from the Materials Project"}, "values": {"electron_mass_mₑ": 4.2, "electron_masses_by_direction_mₑ": {"along b": 1.9, "along a": 5.8, "along c": "over 50"}, "electron_density_of_states_mass_mₑ": 6.0, "effective_density_of_conduction_states_at_300_K_per_cm3": 3.7e+20, "distance_to_the_next_conduction_band_of_its_spin_eV": 0.0, "hole_mass_mₑ": 3.9, "hole_masses_by_direction_mₑ": {"along b": 1.5, "along a": 13, "along c": "over 50"}, "hole_density_of_states_mass_mₑ": 6.4, "effective_density_of_valence_states_at_300_K_per_cm3": 4.1e+20, "distance_to_the_next_valence_band_of_its_spin_eV": 0.0}, "ground_state": {"method": "r²SCAN+U", "program": "dft", "energy_above_hull_meV_per_atom": 89, "magnetic_order": "antiferromagnetic"}, "notes_on_the_results": {"notes": ["Electrons: 1.86 mₑ along b, 5.84 along a and 670 along c, with a harmonic mean of 4.22. Their density-of-states mass, with all bands and valleys, is 6.04 mₑ. At the edge's own wavevector, the next band of its spin lies 0.09 eV higher. Among the states within 0.1 eV of the edge, that vertical distance falls to zero.", "Holes: 1.46 mₑ along b, 12.7 along a and 73 along c, with a harmonic mean of 3.86. Their density-of-states mass, with all bands and valleys, is 6.43 mₑ. At the edge's own wavevector, the next band of its spin lies 0.08 eV lower. Among the states within 0.1 eV of the edge, that vertical distance falls to zero.", "The gap of these bands, 0.52 eV, is well under HSE06's, 1.25, but HSE06 can overstate the gaps of such compounds, so either may be the nearer.", "The real crystal may be a metal, without these band edges.", "The magnetic cell is twice as large as the crystal's primitive cell. That folds the bands, so the next band can be the same one, brought from another wavevector."], "on_the_method": {"known_error": "We have no test on magnets or on bands as narrow as its electrons' and holes', whose masses depend strongly on the functional and the U, and whose real carriers often hop as small polarons."}}, "run_times": {"this_property": ["r²SCAN+U single point with band energies, 12 runs (112 atoms, 32 k-points, spin-polarised): from 2.6 min (bands at 1 k-point) to 41 min (bands at 120 k-points) on 16 vCPUs (Intel Xeon), summing to 4.4 h.", "BoltzTraP2, band interpolation and Boltzmann transport (112 atoms, 36 bands, 363 irreducible k-points): 4 s on 4 vCPUs (AMD EPYC).", "Together these used 71 vCPU-hours."]}}